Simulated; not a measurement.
{"formula": "ZrTiO4", "space_group": "P1", "property": "Seebeck coefficient against doping and temperature", "of": {"carriers": "electrons"}, "method": {"name": "Boltzmann equation at a constant relaxation time, on HSE06's bands with spin–orbit coupling, as our own script fitted them to its levels and r²SCAN's", "program": "The DFT code and BoltzTraP2 26.3.1", "known_error": "In our only tests with gaps over 1 eV in r²SCAN, on three oxides and TiCoSb, whose gaps reach 2.2 eV, it fell short of all 14 measured coefficients, typically by a third. Our checks add no k-points between the lines that a note describes, so a value can occasionally be off by several times what they show, above all where many bands cross near an edge, as in a supercell."}, "notes": ["Each mass is that of one parabolic band with as many electrons and the same conductivity or Seebeck coefficient.", "While one sign of carrier conducts, the coefficient depends on how the relaxation time changes with energy, and not on its length. The second set of values has scattering in proportion to the density of states, which in doped crystals missed measurements by more, nearly always falling short, and sometimes had the wrong sign.", "Doping only moves the Fermi level in the static crystal's bands, which is crude at 10²¹ per cm³. Phonon drag and polarons are left out, and whether the crystal can be so doped or so heated isn't calculated.", "The remaining notes are on the crystal's structure and ground state.", "In a wide-gap oxide of Ti, V, Nb, Ta, Mo or W, the gap in r²SCAN is typically 0 to 15% below the measured edge of absorption, by our tests."], "caution": "Some of these results are doubtful; see the notes after them.", "structure": {"cell": {"a": 4.911, "b": 5.388, "c": 10.003, "alpha": 94.71, "beta": 92.35, "gamma": 91.24}, "sites": [["Zr", "1a", 0, 0, 0], ["Zr", "1a", 0.0196, 0.0174, 0.5008], ["Zr", "1a", 0.4355, 0.5022, 0.0041], ["Zr", "1a", 0.9476, 0.577, 0.7198], ["Ti", "1a", -0.0239, 0.5894, 0.2366], ["Ti", "1a", 0.4733, 0.4774, 0.4781], ["Ti", "1a", 0.4938, 0.1166, 0.7422], ["Ti", "1a", 0.521, 0.0763, 0.2339], ["O", "1a", 0.177, 0.6934, 0.8918], ["O", "1a", 0.2146, 0.665, 0.3951], ["O", "1a", 0.2295, 0.8801, 0.6532], ["O", "1a", 0.177, 0.332, 0.1395], ["O", "1a", 0.2722, 0.8297, 0.145], ["O", "1a", 0.2344, 0.1976, 0.8783], ["O", "1a", 0.237, 0.3633, 0.6153], ["O", "1a", 0.3112, 0.1639, 0.3842], ["O", "1a", 0.6568, 0.1757, 0.0735], ["O", "1a", 0.6657, 0.4201, 0.8334], ["O", "1a", 0.7238, 0.2316, 0.594], ["O", "1a", 0.7102, 0.4109, 0.3192], ["O", "1a", 0.7397, 0.9183, 0.8191], ["O", "1a", 0.7392, 0.7098, 0.5561], ["O", "1a", 0.7993, 0.9163, 0.3145], ["O", "1a", 0.7855, 0.6845, 0.081]], "relaxed_in": "r²SCAN", "starting_structure": "a calculated one from the Materials Project"}, "values": {"net_doping_per_cm3": [1e+18, 1e+19, 1e+20, 1e+21], "seebeck_coefficient_microvolt_per_K": {"300 K": [-729, -531, -332, -125], "600 K": [-770, -572, -373, -172], "900 K": [-802, -604, -406, -207]}, "seebeck_coefficient_with_scattering_by_density_of_states_microvolt_per_K": {"300 K": [-746, -548, -349, -139], "600 K": [-766, -568, -369, -162], "900 K": [-788, -589, -390, -188]}, "seebeck_coefficient_by_axis_microvolt_per_K": {"best conducting": {"300 K": [-729, -531, -332, -123], "600 K": [-761, -563, -364, -160], "900 K": [-787, -588, -390, -189]}, "second": {"300 K": [-743, -544, -349, -189], "600 K": [-898, -699, -502, -309], "900 K": [-916, -717, -518, -316]}, "third": {"300 K": [null, null, null, null], "600 K": [null, null, null, null], "900 K": [null, null, null, null]}}, "conductivity_over_relaxation_time_1e18_per_ohm_m_s": {"300 K": [0.0044, 0.044, 0.43, 4.0], "600 K": [0.0034, 0.034, 0.34, 3.1], "900 K": [0.0027, 0.027, 0.26, 2.4]}, "conductivity_over_relaxation_time_by_axis_1e18_per_ohm_m_s": {"best conducting": {"300 K": [0.013, 0.13, 1.2, 12], "600 K": [0.0094, 0.094, 0.93, 8.4], "900 K": [0.007, 0.07, 0.69, 6.3]}, "second": {"300 K": [0.00044, 0.0044, 0.043, 0.38], "600 K": [0.00066, 0.0066, 0.066, 0.74], "900 K": [0.00093, 0.0093, 0.094, 1.0]}, "third": {"300 K": [null, null, null, null], "600 K": [null, null, null, null], "900 K": [null, null, null, null]}}, "fermi_level_above_the_conduction_band_bottom_eV": {"300 K": [-0.17, -0.11, -0.05, 0.03], "600 K": [-0.38, -0.26, -0.14, -0.01], "900 K": [-0.61, -0.43, -0.25, -0.05]}, "conductivity_mass_in_electron_masses": {"300 K": [6.4, 6.4, 6.5, 7.0], "600 K": [8.3, 8.3, 8.4, 9.2], "900 K": [11, 11, 11, 12]}, "seebeck_mass_in_electron_masses": {"300 K": [6.2, 6.2, 6.1, 4.8], "600 K": [4.3, 4.3, 4.2, 3.7], "900 K": [3.6, 3.6, 3.6, 3.4]}, "highest_power_factor_over_relaxation_time_1e10_W_per_m_K2_s": {"300 K": 7.5, "600 K": 9.2, "900 K": 11}, "doping_at_that_power_factor_per_cm3": {"300 K": 5e+20, "600 K": 8e+20, "900 K": 1e+21}, "seebeck_coefficient_at_that_power_factor_microvolt_per_K": {"300 K": -189, "600 K": -192, "900 K": -207}, "gap_of_these_bands_eV": 4.41}, "ground_state": {"method": "r²SCAN", "program": "dft", "energy_above_hull_meV_per_atom": 21, "magnetic_order": "none"}, "notes_on_the_results": {"notes": ["The electrons are so heavy that they may hop rather than move in bands, which the calculation assumes.", "The bands are r²SCAN's, corrected by a fit to HSE06's own levels at 40 k-points. Near the edges the fit misses a point that is left out of it by about 3 meV, on average.", "The bands have a gap of 4.41 eV, against a gap of 3.18 eV in r²SCAN with spin–orbit coupling.", "Within 0.3 eV of their bottom, the conduction bands have minima at Γ (one valley), at a point near k = (0.15, 0.04, −0.47) (2 valleys, 0.15 eV higher) and at the zone-boundary point k = (0.5, −0.5, 0.5) (one valley, 0.26 eV higher). Here k is in the reciprocal axes of the conventional cell. Valleys with a barrier of under 15 meV between them count as one. Where two bands cross, the interpolation can make the crossing look like a valley.", "The sums count the calculated bands' states within 1.2 eV of the band edges, with BoltzTraP2's limit on the Fermi function's argument (fd._FD_XMAX) set to 60. For the second set, our script finds the mean squared velocity at each energy in bins of 0.005 meV, on up to eight randomly shifted k-meshes.", "BoltzTraP2 interpolated the bands from 626 k-points that symmetry leaves distinct, and misses further points near the edges by about 1 meV. The crystal's lattice planes lie up to 10.0 Å apart, so each k-point near a band edge was put on a line of 12 across the zone, at right angles to those planes. As a check, the sums were repeated with lines of half as many, and with a Fourier series that is smoother from one line to the next, each time with other random shifts. That changes the given tables of Seebeck coefficients and conductivities by 2% or less, with a coefficient's size taken as at least 86 μV/K and at most 500. The values along an axis are null wherever it conducts under 2% as well as the best, since the fit's errors of a few meV can exceed the bands' own dispersion along it.", "The values without an axis are for grains of all orientations side by side. In so low a symmetry the axes are the conductivity's principal ones, which are found anew at each doping and temperature. It can conduct under 5% as well along the second and along the third as it does at best, so the coefficient there is of little use.", "The highest power factor is sought among the dopings of 10¹⁷ to 10²¹ per cm³ that give the coefficient the carriers' own sign, and leave the Fermi level within 0.5 eV of the gap. At 900 K it is still rising at one of those limits.", "The remaining notes are on the crystal's structure and ground state.", "The crystal's relaxation moved far from the starting structure.", "Another structure of this formula, one from Alexandria in space group P2/c, lies 17 meV per atom below the crystal."]}, "run_times": {"this_property": ["r²SCAN+SOC single point with band energies, 5 runs (24 atoms, 40 k-points): from 49 s (bands at 10 k-points) to 1.7 min (bands at 73 k-points) on 16 vCPUs (Intel Xeon), summing to 7.3 min.", "Gaussian-process model of a hybrid's correction to the bands, 3 runs: 1 to 3 s each on 4 vCPUs (Intel Xeon), summing to 6 s.", "HSE06+SOC single point with band energies, 4 runs (24 atoms, 18 k-points, light settings): from 2.3 min to 3.5 min (both of those: bands at 9 k-points) on 32 vCPUs (Intel Xeon), summing to 11 min.", "r²SCAN+SOC single point with band energies, 6 runs (24 atoms, 40 k-points): from 60 s (bands at 71 k-points) to 2.9 min (bands at 70 k-points) on 16 vCPUs (Intel Xeon), summing to 14 min.", "BoltzTraP2, band interpolation and Boltzmann transport, 3 runs (24 atoms, 46 bands): from 52 s (314 irreducible k-points) to 60 s (626 irreducible k-points) on 4 vCPUs (AMD EPYC), summing to 2.8 min.", "BoltzTraP2, band interpolation and search for valleys (24 atoms, 46 bands, 210 irreducible k-points): 2 s on 4 vCPUs (AMD EPYC).", "Together these used 12 vCPU-hours."]}}